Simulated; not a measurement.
{"formula": "YNbNi10", "space_group": "Pmmm", "property": "magnetic ground state among collinear orders", "method": {"name": "r²SCAN", "program": "dft", "known_error": "On metals of V to Ni other than oxides and halides in our tests, it told rightly whether a magnet has a net moment or is an antiferromagnet in 82 of 96, made strong magnets' net moments 14% too large on average, and gave moments to 13 of 22 that have no magnetic order. Its competing phases and elements may have used any of our builds. Put on one zero, their energies agreed within 0.13 meV per atom in nine of ten, but about one magnetic run in fifty ended in another state."}, "notes": ["The moments are spins alone, and a site's is that within a sphere whose radius is about 0.4 of its atom's shortest bond.", "A label such as Ni1 counts that element's sites, in the structure's order.", "Moments that are too large can reverse the polarisation's sign, as they do in iron.", "In our tests r²SCAN made most magnetic metals' net moments too large, a few by over half. A weak moment can be several times too large, and even a large one may not be real."], "caution": "Some of these results are doubtful; see the notes after them.", "structure": {"cell": {"a": 3.921, "b": 4.714, "c": 8.191}, "sites": [["Y", "1a", 0, 0, 0], ["Nb", "1g", 0, 0.5, 0.5], ["Ni", "1d", 0.5, 0, 0.5], ["Ni", "1f", 0.5, 0.5, 0], ["Ni", "2q", 0, 0, 0.3432], ["Ni", "2r", 0, 0.5, 0.1813], ["Ni", "4v", 0.5, 0.2554, 0.2597]], "relaxed_in": "r²SCAN", "starting_structure": "a calculated one from the Alexandria database"}, "values": {"magnetic_order": "ferromagnetic", "kind_of_order_is_decided_in_this_method": true, "net_moment_μB_per_formula_unit": 3.21, "magnetisation_T": 0.25, "site_moments_μB": {"Y": -0.05, "Nb": -0.12, "Ni1": 0.51, "Ni2": 0.42, "Ni3": 0.29, "Ni4": 0.32, "Ni5": 0.45}, "spin_polarisation_at_fermi_level_percent": -47, "list_of_orders": [{"order": "parallel spins", "energy_meV_per_magnetic_atom": 0}, {"order": "no moments", "energy_meV_per_magnetic_atom": 18.0}]}, "ground_state": {"method": "r²SCAN", "program": "dft", "energy_above_hull_meV_per_atom": 88}, "notes_on_the_results": {"notes": ["By their coarse meshes of k-points, the list's energies can be several meV off.", "The polarisation is averaged over about 0.1 eV, and is negative since it favours the minority spin.", "This is the lowest state found from 11 collinear starts. The list's distances and energies, per Ni, are from rougher runs with fewer k-points, on the structure relaxed from parallel spins. With the two compared states relaxed and with the full k-points, the best other state lies 17.7 meV per Ni higher."]}}